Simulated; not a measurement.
{"material": "amorphous B₆₇Si₃₃ oxide", "nominal_atomic_percent": {"B": 25.14, "O": 62.48, "Si": 12.38}, "how_its_cells_were_made": "The learned potential PET-MAD-S 1.6 cooled 6 melts of about 100 atoms (starting temperature 3700 to 4500 K) at 100 to 120 K/ps, with its pressure corrected to DFT's, to 45% of their starting temperature, and then to 300 K in a few ps. VASP, in r²SCAN+rVV10 without spin, then relaxed each glass's atoms and volume at 0 K. Springs kept the hot anions from pairing. So fast a quench leaves more disorder than a real glass has, and the composition may really crystallise or unmix.", "cell": "Number 4 of 6. One cell's values scatter about the glass's.", "atoms_in_the_cell": {"B": 26, "O": 65, "Si": 13}, "structure": {"method": "A learned potential's quench, last relaxed in r²SCAN+rVV10 by our DFT code.", "cubic_cell_side_angstrom": 11.49, "positions_angstrom": {"B": [[9.05, 1.13, 10.57], [10.64, 6.92, 10.29], [3.68, 7.31, 3.65], [8.18, 10.72, 5.29], [2.25, 4.03, 8.73], [0.83, 0.08, 2.49], [5.83, 2.75, 7.96], [10.53, 10.7, 10.97], [4.71, 9.58, 6.96], [6.96, 8.76, 4.3], [11.23, 8.53, 8.44], [4.9, 2.68, 10.12], [8.9, 5.12, 9.64], [4.65, 9.96, 9.54], [0.74, 5.06, 2.78], [4.51, 11.01, 2.32], [5.01, 10.32, 4.59], [1.58, 11.02, 10.68], [8.76, 3.72, 4.62], [2.59, 5.74, 9.24], [4.61, 7.1, 1.28], [6.66, 4.18, 9.68], [1.68, 8.25, 7.05], [3.74, 7.6, 10.43], [3.75, 7.5, 5.98], [7.91, 4.42, 2.37]], "O": [[3.93, 6.92, 0.1], [8.75, 2.17, 9.76], [8.66, 1.07, 2.85], [2.87, 7.02, 9.51], [11.21, 9.91, 8.3], [0.77, 3.04, 6.08], [10.97, 2.37, 8.31], [0.56, 7.76, 7.66], [7.38, 0.23, 5.74], [7.78, 9.41, 5.2], [7.62, 5.04, 10.12], [4.67, 10.46, 5.9], [4.93, 2.22, 8.83], [10.06, 0.28, 10.25], [10.46, 7.92, 9.37], [5.87, 7.59, 1.28], [6.03, 2.17, 6.75], [1.38, 5.12, 8.89], [9.79, 5.88, 10.34], [6.62, 3.82, 8.35], [4.76, 0.48, 1.39], [4.27, 8.81, 10.16], [1.0, 0.59, 7.15], [9.67, 9.8, 0.02], [7.82, 3.28, 1.62], [9.33, 4.37, 8.56], [4.07, 2.05, 10.99], [1.82, 8.48, 1.21], [8.41, 7.76, 1.15], [3.99, 9.82, 1.85], [8.66, 2.02, 7.19], [0.82, 3.97, 1.94], [4.15, 6.84, 4.84], [9.84, 3.89, 5.45], [0.12, 7.05, 11.26], [11.16, 2.46, 3.76], [7.37, 7.67, 3.58], [2.53, 11.44, 0.05], [4.91, 10.1, 8.21], [1.88, 10.99, 9.34], [0.52, 4.89, 4.13], [7.26, 5.53, 1.98], [8.36, 1.04, 0.26], [5.76, 3.65, 10.56], [2.45, 7.36, 6.38], [10.99, 11.29, 2.65], [4.67, 11.26, 3.66], [3.46, 4.64, 9.12], [4.85, 11.07, 10.33], [2.0, 9.59, 7.1], [1.18, 1.31, 2.01], [1.73, 10.63, 2.84], [9.44, 11.04, 4.82], [2.82, 8.39, 3.69], [8.72, 4.47, 3.48], [0.88, 6.3, 2.27], [0.38, 10.58, 11.18], [4.01, 6.73, 2.46], [10.31, 2.41, 1.26], [7.76, 2.83, 4.89], [5.69, 9.22, 4.1], [10.81, 8.35, 1.93], [2.05, 2.78, 8.31], [8.8, 9.97, 2.49], [4.62, 8.23, 6.74]], "Si": [[0.13, 2.53, 2.2], [9.51, 11.23, 3.22], [2.54, 9.32, 2.38], [9.43, 8.97, 1.39], [0.52, 7.5, 1.26], [9.41, 2.77, 8.4], [8.75, 1.97, 1.51], [4.06, 0.49, 11.41], [11.34, 3.61, 4.89], [1.12, 10.68, 7.94], [7.22, 7.14, 2.05], [0.8, 2.18, 7.44], [7.47, 1.82, 6.12]]}}, "density": {"method": "The volume that VASP's r²SCAN+rVV10 gave after the learned potential's quench.", "known_error": "It was 4% from the measured density (root mean square) in 45 oxide glasses and dense films.", "g_per_cm3": 1.85}, "thermal_conductivity": {"method": "Calculated by the harmonic theory of Allen and Feldman, in r²SCAN+rVV10 without spin, by our plane-wave PAW DFT code. That relaxed the cell's atoms again at its volume, to 0.003 eV/Å, and found its force constants by perturbation theory, at 500 eV and Γ. They were interpolated to 4×4×4 wavevectors, with the long-ranged forces of the Born charges. A mode's diffusivity sums its couplings to the others by the heat flux, and we gave that sum's delta function a Gaussian's standard deviation of 1.9 meV, which is four spacings of the lower half of the modes. The modes have Bose–Einstein statistics, and the structure is frozen at every temperature. Anharmonicity, the long free paths of sound waves, any electrons' heat and a film's interfaces are left out.", "known_error": "It usually reads low, and it failed its check on films. For about 55 bulk oxide glasses at room temperature, it gave a median 0.8 of the measured value, and 0.65 to 1.1 for eight in ten. About a quarter of those were measured as diffusivities, which we multiplied by our own heat capacities. For 19 oxide and nitride films the median was 0.8 too, but that range was 0.5 to 1.6, and it predicted the changes between one laboratory's films no better than assuming none. In–Zn and In–Ga–Zn oxides read 0.45 to 0.75, and no oxide of Hf or Zr could be checked. Other temperatures are nearly unchecked, and the cold values can be much lower still, as Si₃N₄'s was at 100 K.", "at_300_k_w_per_m_k": 0.6, "along_x_y_and_z_at_300_k_w_per_m_k": [0.429, 0.663, 0.707], "by_temperature_w_per_m_k": {"100 K": 0.284, "150 K": 0.389, "200 K": 0.473, "250 K": 0.542, "300 K": 0.6, "400 K": 0.69, "500 K": 0.757, "600 K": 0.806}}, "dielectric_response": {"method": "Perturbation theory in r²SCAN+rVV10 by our DFT code, on a shifted 2×2×2 mesh, with the ions' part from the harmonic modes at Γ. One soft mode can dominate that part in a cell.", "known_error": "These weren't themselves checked against measurements. In 356 oxide cells both constants were a median 2% above those of a method in VASP, whose static constant erred by about 25% against measured oxides. That one was 1.6 to 1.8 times too high for five of nine films with much La or Zr, and only 0.4 to 0.6 of the four highest measured constants, those of Nb₂O₅, SrTa₂O₆, LaLuO₃ and a bismuth borate.", "electronic_dielectric_constant": 2.03, "static_dielectric_constant": 3.21, "mean_born_charges_e": {"B": 2.18, "O": -1.51, "Si": 3.17}}, "run_times": ["r²SCAN+rVV10 relaxation, perturbation theory with a field and Allen–Feldman sums in our DFT code (104 atoms): 417 s on 16 vCPUs (AMD EPYC)."]}